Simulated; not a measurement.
{"formula": "TiNbPt2", "space_group": "Cmmm", "property": "magnetic ground state among collinear orders", "method": {"name": "r²SCAN", "program": "dft", "known_error": "On metals with no moment on V to Ni or in an f shell in our tests, it told rightly whether a magnet has a net moment or is an antiferromagnet in 4 of 7, gave moments to 7 of 18 that have no magnetic order, and made weak magnets' moments several times too large. Its competing phases and elements may have used any of our builds. Put on one zero, their energies agreed within 0.13 meV per atom in nine of ten, but about one magnetic run in fifty ended in another state."}, "notes": ["The moments are spins alone, and a site's is that within a sphere whose radius is about 0.4 of its atom's shortest bond.", "The values with spin–orbit coupling rest on a further run, with no atom moved and the spins started along c. All the others leave it out.", "r²SCAN can give a metal moments that are too large, or that the real one lacks, and can choose the wrong order."], "caution": "Some of these results are doubtful; see the notes after them.", "structure": {"cell": {"a": 5.6, "b": 8.035, "c": 2.805}, "sites": [["Ti", "2a", 0, 0, 0], ["Nb", "2b", 0.5, 0, 0], ["Pt", "4f", 0.25, 0.25, 0.5]], "relaxed_in": "r²SCAN", "starting_structure": "a calculated one from the Alexandria database"}, "values": {"magnetic_order": "antiferromagnetic", "kind_of_order_is_decided_in_this_method": true, "net_moment_μB_per_formula_unit": 0.0, "site_moments_μB": {"Ti": [0.56, -0.56]}, "with_spin_orbit": {"sizes_of_spin_moments_μB": {"Ti": 0.53}}, "without_it_on_the_same_k_points": {"sizes_of_spin_moments_μB": {"Ti": 0.52}}, "list_of_orders": [{"order": "the ground state's order (spins opposed in half of the Ti–Ti pairs at 4.90 Å)", "energy_meV_per_magnetic_atom": -21}, {"order": "spins opposed in all of the Ti–Ti pairs at 4.90 Å (0.3 μB on Ti)", "energy_meV_per_magnetic_atom": -2.2}, {"order": "parallel spins (0.3 μB on Ti)", "energy_meV_per_magnetic_atom": 0}, {"order": "no moments", "energy_meV_per_magnetic_atom": 3.8}]}, "ground_state": {"method": "r²SCAN", "program": "dft", "energy_above_hull_meV_per_atom": 31}, "notes_on_the_results": {"notes": ["By their coarse meshes of k-points, the list's energies can be several meV off.", "Spins are parallel out to 2.80 Å, and opposed in half of the Ti–Ti pairs at 4.90 Å and in half at 5.60 Å. The spins form alternating (110) layers, 4.6 Å apart.", "This is the lowest state found from seven collinear starts. The list's distances and energies, per Ti, are from rougher runs with fewer k-points, on the structure relaxed from parallel spins. With the two compared states relaxed and with the full k-points, this state lies 21 meV per Ti below parallel spins."]}}